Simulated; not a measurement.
{"formula": "CrVO3", "space_group": "R3c", "property": "magnetic ground state among collinear orders", "method": {"name": "r²SCAN+U (U = 1 eV on Cr and 1 eV on V)", "program": "dft", "known_error": "On oxides and halides with a U in our tests, it told rightly whether a magnet has a net moment or is an antiferromagnet in 158 of 184, missed measured ordered moments by 0.3 μB on average, and gave an order to 10 of 11 that really have none. Its competing phases and elements may have used one too. Put on one zero, their energies agreed within 0.13 meV per atom in nine of ten, but about one magnetic run in fifty ended in another state."}, "notes": ["The moments are spins alone, and a site's is that within a sphere whose radius is about 0.4 of its atom's shortest bond.", "In our tests on oxides, the gap in r²SCAN with a U missed measured ones by 0.5 eV on average, and was about as often too wide as too narrow."], "caution": "Some of these results are doubtful; see the notes after them.", "values": {"magnetic_order": "antiferromagnetic", "kind_of_order_is_decided_in_this_method": false, "net_moment_μB_per_formula_unit": 0.0, "site_moments_μB": {"Cr": [2.39, -2.39], "V": [1.48, -1.48]}, "list_of_orders": [{"order": "Cr opposed to V (spins opposed in all of the Cr–V pairs at 2.75 Å, all at 2.95 Å, none of the Cr–Cr pairs at 3.69 Å and none of the V–V pairs at 3.69 Å)", "energy_meV_per_magnetic_atom": -21}, {"order": "the ground state's order (spins opposed in none of the Cr–V pairs at 2.75 Å, all at 2.95 Å, all of the Cr–Cr pairs at 3.69 Å and all of the V–V pairs at 3.69 Å)", "energy_meV_per_magnetic_atom": -20}, {"order": "spins opposed in half of the Cr–V pairs at 2.75 Å, all at 2.95 Å, half of the Cr–Cr pairs at 3.69 Å and half of the V–V pairs at 3.69 Å", "energy_meV_per_magnetic_atom": -19.6}, {"order": "parallel spins", "energy_meV_per_magnetic_atom": 0}]}, "structure": {"cell": {"a": 4.991, "c": 13.795}, "sites": [["Cr", "6a", 0, 0, 0], ["V", "6a", 0, 0, 0.1975], ["O", "18b", 0.0052, 0.3093, 0.0968]], "relaxed_in": "r²SCAN+U (U = 1 eV on Cr and 1 eV on V)", "starting_structure": "a calculated one from the Materials Project"}, "ground_state": {"method": "r²SCAN+U", "program": "dft", "energy_above_hull_meV_per_atom": 8}, "notes_on_the_results": {"notes": ["By their coarse meshes of k-points, the list's energies can be several meV off.", "The magnetic order is undecided, since the runs disagree on how the lowest states rank. One of them has a net moment of 1.0 μB per formula unit, and the values are for another. Spins are parallel out to 2.72 Å, and opposed in all of the Cr–V pairs at 2.91 Å and in none at 3.44 Å.", "This is the lowest state found from 12 collinear starts. The list's distances and energies, per Cr or V atom, are from rougher runs with fewer k-points, on the structure relaxed from parallel spins. With the two compared states relaxed and with the full k-points, this state lies 29 meV per Cr or V atom below parallel spins. The order that is lowest in the list was relaxed too, and ended clearly higher. In rougher runs, whose k-points may differ, another magnetic order has nearly the lowest one's energy, and a gap in r²SCAN+U that is about 0.7 eV narrower. The list leaves out further states, from −14.6 up.", "The electrons with a U may settle in several states, and this is the lowest that a search found in this cell."]}}